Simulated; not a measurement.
{"formula": "Ti5Fe4Sb4", "space_group": "R3m", "property": "Bader charges", "method": {"name": "r²SCAN, with Bader's analysis of the density", "program": "our DFT code", "known_error": "In our tests on over 100 crystals, our DFT code's and VASP's mean charges of an element differed by 0.01 e in the median, and by about 0.3 e at most, in perchlorates, where our DFT code's match a calculation with all the electrons."}, "notes": ["Sites are numbered by element in the order of the structure's list, and are given only where an element's atoms differ by 0.05 e or more.", "A Bader charge is not an oxidation state: in a salt it's usually smaller, and in an alloy it also counts how the atoms share the space.", "Our own script averages the atoms' charges, and gives any maximum of the density on a bond between two like atoms of a non-metal or metalloid to those atoms.", "Electrons between the atoms, as in an electride, count as an atom's unless the density has a maximum there.", "The values leave out spin–orbit coupling.", "The remaining notes are on the crystal's structure and ground state.", "r²SCAN puts the magnetic metals Cr, Fe and Co too low in energy beside many of their compounds, so one that has been made can seem unstable, most of all where that element is among its competing phases.", "r²SCAN can give a metal moments that are too large, or that the real one lacks, and can choose the wrong order."], "structure": {"cell": {"a": 4.27, "c": 41.728}, "sites": [["Ti", "3a", 0, 0, 0], ["Ti", "3a", 0, 0, 0.0675], ["Ti", "3a", 0, 0, 0.2556], ["Ti", "3a", 0, 0, 0.5063], ["Ti", "3a", 0, 0, 0.7587], ["Fe", "3a", 0, 0, 0.1931], ["Fe", "3a", 0, 0, 0.4391], ["Fe", "3a", 0, 0, 0.6923], ["Fe", "3a", 0, 0, 0.9422], ["Sb", "3a", 0, 0, 0.133], ["Sb", "3a", 0, 0, 0.3725], ["Sb", "3a", 0, 0, 0.6289], ["Sb", "3a", 0, 0, 0.8804]], "relaxed_in": "r²SCAN", "starting_structure": "a calculated one from the Materials Project"}, "values": {"mean_charges_e": {"Ti": 1.17, "Fe": -0.73, "Sb": -0.73}, "charges_of_unlike_sites_e": {"Ti1": 1.24, "Ti2": 1.02, "Ti3": 1.28, "Ti4": 1.26, "Ti5": 1.03, "Fe1": -0.59, "Fe2": -0.84, "Fe3": -0.82, "Fe4": -0.67, "Sb1": -0.83, "Sb2": -0.78, "Sb3": -0.65, "Sb4": -0.66}, "mean_basin_volumes_Å3": {"Ti": 11.3, "Fe": 15.6, "Sb": 25.2}}, "ground_state": {"method": "r²SCAN", "program": "our DFT code", "energy_above_hull_meV_per_atom": 102, "magnetic_order": "antiferromagnetic"}, "run_times": {"this_property": ["Our DFT code, r²SCAN single point with Bader charges (26 atoms, 256 k-points, spin-polarised): 4.5 min on 32 vCPUs (AMD EPYC)."]}}